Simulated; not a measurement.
{"formula": "InGa3O6", "space_group": "Cm", "property": "phonon spectrum", "method": {"name": "harmonic phonons by finite displacements in r²SCAN", "program": "The DFT code for the forces and phonopy 4.13 for the interpolation, with our own scripts for the force constants and sums", "known_error": "In our tests of r²SCAN on insulators without moments, the highest optical frequency at Γ, without any longitudinal shift, was typically 1.3% from the measured one (91 crystals) and the entropy at 298 K 1.2% (62), with nine in ten within about 6 and 4%, but one soft polar mode was 30% too low."}, "notes": ["The force constants are from frozen waves at 14 distinct wavevectors, on a superlattice that is at least 12 Å across.", "The LO–TO splitting is from Born charges and ε∞ found by perturbation theory with r²SCAN.", "The optical frequencies at Γ are without the shift of the longitudinal modes.", "The sums over the modes are given whether or not the crystal survives to each temperature, and leave out anharmonicity and thermal expansion.", "An instability between the calculated wavevectors could be missed, as could a weak one to a uniform strain.", "The Debye temperature is that of a Debye spectrum with the same mean frequency, and can lie far from the usual one, which rests on the sound waves.", "The dispersion's lines are in the reciprocal axes of the conventional cell, and run from Γ up to the wave that doubles the primitive cell. A point with * is interpolated, which is least sure for the lowest branches, and can make a real mode imaginary. At ζ = 0 the longitudinal modes have their shift for that direction.", "Wavevectors q are in the reciprocal axes of the conventional cell.", "The remaining notes are on the crystal's structure and ground state.", "The gap of an oxide of Zn, Cd, In or tetravalent Sn in r²SCAN is often half the real one."], "caution": "The crystal's structure or ground state is in some doubt; see the notes after the results.", "values": {"has_imaginary_modes": false, "highest_frequency_cm-1": 811, "optical_frequencies_at_gamma_cm-1": [94, 102, 125, 137, 146, 146, 202, 220, 234, 246, 267, 309, 332, 349, 375, 397, 429, 469, 496, 525, 565, 619, 644, 685, 690, 711, 769], "highest_longitudinal_frequency_at_gamma_cm-1": 811, "frequencies_at_zone_boundary_cm-1": {"q = (0, 0, 1/2)": [42, 51, 76, 98, 120, 128, 131, 149, 174, 183, 215, 245, 254, 290, 296, 336, 349, 385, 398, 425, 488, 494, 565, 572, 640, 650, 685, 710, 747, 771], "q = (1, 0, 0)": [63, 83, 88, 93, 100, 109, 148, 152, 177, 191, 209, 246, 248, 254, 305, 342, 342, 373, 402, 440, 497, 508, 555, 562, 614, 678, 686, 688, 728, 809], "q = (1, 0, 1/2)": [63, 64, 94, 96, 115, 122, 139, 148, 169, 201, 224, 245, 245, 256, 302, 335, 343, 397, 401, 421, 479, 498, 561, 568, 637, 669, 686, 700, 714, 795], "q = (1/2, 1/2, 0)": [83, 107, 125, 132, 152, 165, 192, 196, 201, 241, 249, 267, 277, 287, 321, 347, 372, 417, 432, 453, 491, 530, 566, 580, 617, 659, 669, 678, 738, 743], "q = (1/2, 1/2, 1/2)": [91, 105, 122, 129, 152, 162, 190, 200, 208, 237, 252, 265, 277, 295, 305, 345, 371, 389, 413, 480, 502, 538, 564, 578, 617, 657, 672, 680, 737, 744]}, "dispersion_cm-1": {"(ζ, 0, 0)": {"ζ = 0": [0, 0, 0, 102, 115, 125, 139, 146, 155, 203, 221, 239, 246, 270, 312, 349, 356, 386, 397, 430, 496, 501, 546, 565, 632, 644, 685, 705, 740, 810], "ζ = 1/2": [39, 54, 87, 94, 111, 121, 127, 150, 170, 191, 213, 237, 246, 275, 307, 345, 351, 377, 399, 435, 496, 504, 551, 563, 619, 660, 685, 701, 734, 810], "ζ = 1": [63, 83, 88, 93, 100, 109, 148, 152, 177, 191, 209, 246, 248, 254, 305, 342, 342, 373, 402, 440, 497, 508, 555, 562, 614, 678, 686, 688, 728, 809]}, "(0, ζ, 0)": {"ζ = 0": [0, 0, 0, 94, 104, 133, 137, 146, 146, 202, 220, 234, 267, 280, 309, 332, 354, 375, 429, 442, 469, 525, 549, 610, 619, 644, 690, 711, 737, 769], "ζ = 1/2": [81, 108, 125, 131, 153, 165, 193, 197, 202, 245, 249, 265, 275, 289, 319, 349, 370, 417, 431, 454, 490, 532, 571, 574, 619, 658, 668, 679, 737, 744], "ζ = 1": [63, 83, 88, 93, 100, 109, 148, 152, 177, 191, 209, 246, 248, 254, 305, 342, 342, 373, 402, 440, 497, 508, 555, 562, 614, 678, 686, 688, 728, 809]}, "(0, 0, ζ)": {"ζ = 0": [0, 0, 0, 96, 102, 125, 137, 146, 150, 219, 232, 242, 246, 268, 310, 332, 349, 397, 401, 433, 491, 496, 565, 590, 627, 644, 685, 706, 748, 771], "ζ = 1/4*": [28, 34, 70, 92, 104, 128, 130, 147, 161, 207, 219, 246, 251, 281, 303, 334, 349, 394, 397, 429, 489, 495, 565, 580, 636, 646, 685, 708, 747, 771], "ζ = 1/2": [42, 51, 76, 98, 120, 128, 131, 149, 174, 183, 215, 245, 254, 290, 296, 336, 349, 385, 398, 425, 488, 494, 565, 572, 640, 650, 685, 710, 747, 771]}}, "density_of_states": {"bin_width_cm-1": 50, "percent_of_modes": [1, 6, 11, 11, 9, 9, 6, 6, 6, 5, 4, 6, 4, 9, 5, 2, 0]}, "mean_frequency_cm-1": 367, "mean_frequency_by_element_cm-1": {"In": 179, "Ga": 234, "O": 465}, "debye_temperature_of_the_mean_frequency_K": 704, "widest_gap_cm-1": 0, "zero_point_energy_meV_per_atom": 68.3, "vibrational_free_energy_meV_per_atom": {"50 K": 68, "100 K": 67, "200 K": 57, "298 K": 41, "600 K": -45, "1000 K": -214}, "vibrational_entropy_J_per_K_mol_atoms": {"50 K": 1.3, "100 K": 4.9, "200 K": 12.7, "298 K": 19.5, "600 K": 34.3, "1000 K": 46.4}, "isochoric_heat_capacity_J_per_K_mol_atoms": {"50 K": 2.9, "100 K": 7.9, "200 K": 14.9, "298 K": 18.8, "600 K": 23.0, "1000 K": 24.2}, "isochoric_specific_heat_at_298_K_J_per_g_K": 0.447, "mean_on_site_force_constant_N_per_m": {"In": 283, "Ga": 322, "O": 240}, "rms_displacement_along_one_axis_at_298_K_Å": {"In": 0.068, "Ga": 0.078, "O": 0.085}, "rms_displacement_along_one_axis_at_0_K_Å": {"In": 0.033, "Ga": 0.039, "O": 0.055}, "rms_displacement_by_axis_at_298_K_Å": {"In": {"a": 0.073, "b": 0.063, "c": 0.068}, "Ga": {"a": 0.078, "b": 0.067, "c": 0.093}, "O": {"a": 0.088, "b": 0.078, "c": 0.093}}}, "structure": {"cell": {"a": 11.506, "b": 3.174, "c": 6.763, "beta": 109.02}, "sites": [["In", "2a", 0, 0, 0], ["Ga", "2a", 0.2506, 0, 0.656], ["Ga", "2a", 0.4943, 0, 0.5226], ["Ga", "2a", 0.7876, 0, 0.2452], ["O", "2a", 0.3602, 0, 0.9164], ["O", "2a", 0.3065, 0, 0.4133], ["O", "2a", 0.6669, 0, 0.5822], ["O", "2a", 0.6329, 0, 0.074], ["O", "2a", 0.9572, 0, 0.291], ["O", "2a", 0.9924, 0, 0.6826]], "relaxed_in": "r²SCAN", "starting_structure": "a calculated one from the Alexandria database"}, "ground_state": {"method": "r²SCAN", "program": "dft", "energy_above_hull_meV_per_atom": 96, "magnetic_order": "none"}, "notes_on_the_results": {"notes": ["The zone's boundary is listed only where a wave doubles the cell. The softest mode there has 68% of its kinetic energy on Ga, 20% on O and 12% on In. Ga moves furthest.", "The spectrum has no gap wider than 6 cm⁻¹.", "The remaining notes are on the crystal's structure and ground state.", "The crystal's relaxation moved far from the starting structure."]}, "run_times": {"this_property": ["r²SCAN single point, 43 runs (10 atoms, 256 k-points): 13 to 27 s each on 4 vCPUs, summing to 15 min.", "r²SCAN single point, 315 runs: from 9 s (20 atoms, 128 k-points) to 39 s (40 atoms, 64 k-points) on 16 vCPUs (AMD EPYC), summing to 2.1 h.", "r²SCAN DFPT permittivity and Born charges with their ground state (10 atoms, 135 k-points, further k-points of its own for the field's response): 26 s on 16 vCPUs (AMD EPYC).", "phonopy, phonon spectrum and thermal properties from given force constants (10 atoms): 6 s on 4 vCPUs (AMD EPYC).", "phonopy, phonon density of states from given force constants (10 atoms): 3 s on 4 vCPUs (AMD EPYC).", "phonopy, phonon dispersion from given force constants (10 atoms): 1 s on 4 vCPUs (AMD EPYC).", "Together these used 34 vCPU-hours."]}}